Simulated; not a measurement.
{"formula": "Pd7Au", "space_group": "Fm-3m", "property": "Mössbauer parameters", "of": {"nucleus": "197Au"}, "method": {"name": "r²SCAN", "program": "dft", "known_error": "In our tests on ten salts, and no alloy, its splittings missed the measured ones by 0.4 mm/s on average, and by as much where they were small."}, "notes": ["The parameters are for atoms at rest. They are calculated with harder PAW data than usual. Velocities are for the γ ray of 77.3 keV.", "The hyperfine field rests on the calculated magnetic order, leaves out its orbital and dipolar parts, which can be as large, and isn't given as a value. It has hardly been tested at this nucleus, and may be several times off.", "The values leave out spin–orbit coupling."], "caution": "The crystal's structure or ground state is in some doubt; see the notes after the results.", "values": {"sites": {"Au": {"isomer_shift_mm_per_s": null, "quadrupole_splitting_mm_per_s": 0, "contact_hyperfine_field_T": null}}}, "structure": {"cell": {"a": 7.879}, "sites": [["Pd", "4a", 0, 0, 0], ["Pd", "24d", 0, 0.25, 0.25], ["Au", "4b", 0.5, 0.5, 0.5]], "relaxed_in": "r²SCAN", "starting_structure": "a calculated one from the Alexandria database"}, "ground_state": {"method": "r²SCAN", "program": "dft", "energy_above_hull_meV_per_atom": 5, "magnetic_order": "ferromagnetic"}, "notes_on_the_results": {"notes": ["At Au the isomer shift comes out as +1.12 mm/s.", "At Au the calculation gives a contact hyperfine field of −7.7 T, counted as positive along the crystal's net spin moment.", "By Löwdin's projections, Au's d orbitals hold 9.70 electrons. These counts move charge from anions to cations, so they compare only between sites with like neighbours, and to about 0.03 electron.", "The isomer shift is against a source in Pt, from the density at the nucleus by a straight line that is fitted to the measured shifts of 12 sites. It misses those by nearly a fifth of their range, so the shift isn't given as a value.", "The remaining notes are on the crystal's structure and ground state.", "DFT often gives a metal weak moments that the real one lacks, so this one's may not be real."]}, "run_times": {"this_property": ["r²SCAN single point with electric field gradients (8 atoms, 15×15×15 k-mesh, spin-polarised, 800 eV cutoff): 41 s on 16 vCPUs (AMD EPYC).", "r²SCAN single point with electric field gradients (8 atoms, 12×12×12 k-mesh, spin-polarised, 800 eV cutoff): 63 s on 4 vCPUs (AMD EPYC).", "r²SCAN single point (8 atoms, 9×9×9 k-mesh, spin-polarised): 31 s on 4 vCPUs (AMD EPYC).", "Together these used 17 vCPU-minutes."]}}